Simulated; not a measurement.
{"formula": "La2SiO5", "space_group": "P2_1/c", "property": "point defect", "of": {"defect": "Cr on La's site", "site": ["La", "4e", 0.0106, 0.125, 0.233]}, "method": {"name": "r²SCAN supercell at one k-point, searched from several starting structures in PBEsol, corrected for its size, and set against HSE06's band edges", "program": "VASP 6.6.1, with our DFT code for the band edges and the permittivity, and pydefect 0.10.1 for the correction", "known_error": "Twenty-nine levels of Ti to Cu, nearly all in tetrahedral semiconductors, were 0.2 eV from measured ones on average, but both in gaps of over 3.5 eV were 0.8 too high; formation energies were 0.5 eV off for Schottky and Frenkel pairs, nearly all in halides, and a like calculation of neutral oxygen vacancies was 0.8 eV off."}, "notes": ["The remaining notes are on the crystal's structure and ground state.", "The gap in r²SCAN is typically 20 to 30% too narrow, by our tests."], "caution": "Some of these results are doubtful; see the notes after them.", "values": {"stable_charges": null, "transition_levels": null, "formation_energy_with_fermi_level_at_valence_band_top_eV": null, "formation_energy_with_fermi_level_in_mid_gap_eV": null}, "structure": {"cell": {"a": 9.307, "b": 7.591, "c": 7.023, "beta": 108.86}, "sites": [["La", "4e", 0.0106, 0.125, 0.233], ["La", "4e", 0.3895, 0.1566, 0.0947], ["Si", "4e", 0.299, 0.5755, 0.0421], ["O", "4e", 0.112, 0.1269, 0.9531], ["O", "4e", 0.1207, 0.6313, 0.9944], ["O", "4e", 0.2916, 0.0725, 0.3674], ["O", "4e", 0.3656, 0.0372, 0.7515], ["O", "4e", 0.4087, 0.7412, 0.0529]], "relaxed_in": "r²SCAN", "starting_structure": "a calculated one from the Materials Project"}, "ground_state": {"method": "r²SCAN", "program": "our DFT code", "energy_above_hull_meV_per_atom": 0, "magnetic_order": "none"}, "notes_on_the_results": {"notes": ["Charges from +3 to −3 were calculated, in a supercell of 64 atoms whose images lie 9.7 Å apart. There, at one mean-value k-point, away from Γ, VASP relaxed 45 defect structures with PBEsol, and then, with r²SCAN, the best at each charge that the defect held. A relaxation stops, often at its first step in the second functional, once it is predicted to gain under 4 meV more in the first or 8 meV in the second, and that gain is counted. One that runs out of steps may have up to 50 meV left. The size correction (after Kumagai and Oba) uses a static permittivity of 13.3 to 15.9 by axis. Of two sites it is on the one that is lowest at a charge of +3, by 2.67 eV in PBEsol. Its other charges were started only there, and on another site its levels may differ.", "The band edges are HSE06's, by our DFT code, 6.2 eV apart. Aligned by the mean electrostatic potential, HSE06's valence-band top lies 0.71 eV below r²SCAN's, and its conduction-band bottom 0.40 eV above r²SCAN's, whose gap is 5.13 eV with the supercell's settings. Unless it is said below, a deep level stays put while those edges move, so its depth changes by that edge's shift.", "The defect's levels aren't settled, since at a charge of +1 a run didn't finish or didn't settle.", "The study goes on without counting those runs of the defect, so none of the numbers below is settled. As the Fermi level rises through the gap, the defect's charge goes from +3 to +2, then +1, then 0, then −1, then −2, then −3. (+3/+2) lies 0.70 eV above the valence-band top and 5.54 eV below the conduction-band bottom. (+2/+1) lies 1.84 eV above the valence-band top and 4.39 eV below the conduction-band bottom. (+1/0) lies 2.61 eV above the valence-band top and 3.62 eV below the conduction-band bottom. (0/−1) lies 3.51 eV above the valence-band top and 2.73 eV below the conduction-band bottom. (−1/−2) lies 5.59 eV above the valence-band top and 0.64 eV below the conduction-band bottom. (−2/−3) lies 6.20 eV above the valence-band top and 0.04 eV below the conduction-band bottom.", "At a charge of +3, it has 5 O at 1.59 to 1.97 Å, where La had 7 O at 2.39 to 2.64 Å, and lies 0.7 Å off the site, and one O atom has moved 1.4 Å towards the defect's site. At a charge of +2, with one unpaired electron and 84% of the atoms' spin on one Cr, it has 5 O at 1.63 to 2.08 Å, where La had 7 O at 2.39 to 2.64 Å, and lies 0.7 Å off the site, and one O atom has moved 1.1 Å towards the defect's site. At a charge of +1, with two unpaired electrons and 96% of the atoms' spin on one Cr, it has 5 O at 1.77 to 2.13 Å, where La had 7 O at 2.39 to 2.64 Å, and lies 0.7 Å off the site, and one O atom has moved 0.9 Å towards the defect's site. At a charge of 0, with three unpaired electrons and 97% of the atoms' spin on one Cr, it has 5 O at 1.92 to 2.12 Å, where La had 7 O at 2.39 to 2.64 Å, and lies 0.6 Å off the site. At a charge of −1, with four unpaired electrons and 97% of the atoms' spin on one Cr, it has 4 O at 2.01 to 2.09 Å, where La had 7 O at 2.39 to 2.64 Å, and lies 0.9 Å off the site.", "Formation energy, not settled: 2.20 eV with the Fermi level in mid-gap (−2.95 eV at the valence-band top and −1.20 eV at the conduction-band bottom), under the conditions of growth that favour the defect most, with chemical potentials, counted from the elements at 0 K, of 0.00 eV for Cr and −3.34 eV for La, in equilibrium with solid La₂Si₂O₇ from the Materials Project and solid LaCrO₃ from the Materials Project. Where the energy is below zero, the defect would form until it had moved the Fermi level.", "At a charge of −1 the defect can capture a hole from the valence-band top, which frees 3.51 eV. Its luminescence isn't settled, since its levels aren't, so these numbers are only for information. The atoms then move, by 6.7 amu^½ Å in mass-weighted distance, and give 1.68 eV to phonons, so the emission peaks at 1.83 eV. Of that relaxation, 0.40 eV is the correction for the cell's size, mostly for the ions' polarisation beyond it. The motion and its forces are only those within the cell. By the forces that set off that motion, the phonons' mean energy is 46 meV, and so the Huang–Rhys factor is 36. That makes the band 0.66 eV wide at half its height in the cold, and 0.78 eV at 300 K. The two states' parabolas cross 0.50 eV up, which is the classical barrier to capture without light. Any error in HSE06's gap passes into these energies.", "At a charge of +1 and −1 at least one starting structure didn't settle, or rearranged the whole cell, and is left out. Where Cr has a partly filled d or f shell, its levels are less sure, since r²SCAN misplaces such a shell. Much of the conduction-band bottom lies on La, whose 4f levels r²SCAN misplaces, so the defect's levels are less sure than usual. That near the conduction-band bottom, and at so high a charge, (−2/−3) may not lie in the gap at all, given the error of the correction for the cell's size.", "Places off the site weren't searched at a charge of +3, and so small an ion may lie lower at one. Only the nearest neighbours are listed, so longer bonds may be left out.", "The remaining notes are on the crystal's structure and ground state.", "Learned potentials relaxed some other structures of this formula and put them higher, and DFT didn't calculate them, so one may still be lower."]}, "run_times": {"this_property": ["Our DFT code, r²SCAN single point (32 atoms, 24 k-points): 11 s on 4 vCPUs (AMD EPYC).", "Our DFT code, HSE06 single point with band energies (32 atoms, 12 k-points, bands at 4 k-points): 3.3 min on 16 vCPUs (AMD EPYC).", "Our DFT code, r²SCAN single point with band energies (32 atoms, 54 k-points, bands at 4 k-points): 13 s on 16 vCPUs (Intel Xeon).", "Our DFT code, r²SCAN DFPT Γ-point phonons, permittivity and Born charges with their ground state (32 atoms, 24 k-points, further k-points of its own for the field's response): 65 s on 16 vCPUs (AMD EPYC).", "pydefect, finite-size charge corrections, 36 runs: 2 to 3 s each on 4 vCPUs, summing to 83 s.", "Its runs, timed or not, include those on the perfect crystal, and any on an element, but not those behind its hull of competing phases."]}}